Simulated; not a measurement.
{"formula": "BaCu2Sn", "space_group": "P6_3/mmc", "property": "orbital make-up of the electronic states", "method": {"name": "r²SCAN, with Löwdin's projections of the states", "program": "our DFT code", "known_error": "In our tests on 61 crystals, our DFT code and VASP agreed within 0.05 eV on a centre and 1 point on a share nine times in ten, but another choice of orbitals often changes a share by 10 to 60% of itself, and typically moves a centre by 0.1 eV, or by 0.3 for an early metal's d and 0.7 for a metal's p."}, "notes": ["Our DFT code projects the states on free atoms' orbitals, made orthogonal by Löwdin's method, and our own script averages over energy, so counts and shares are approximate.", "A shell's centre is the mean energy of the middle 80% of its filled states, over all its element's atoms, and its marks are the means around their 10% and 90% points. Its count includes its share of the bonds, so a formally empty shell has one too.", "Energies are from the Fermi level, and states are counted down to −12 eV, or −17 for Ba 5p, Sn 5s and Sn 5p. A shell may have gaps between its marks, so its centre is a mean and needn't be a level. Weight in a distant band can pull a mark far out, and the centre too.", "Densities of states are of both spins, and are converged to about 5%, except beside narrow peaks and in dips. Those at the Fermi level are averaged over about 0.1 eV, so beside a steep edge they take in its tail.", "The rest of the states lies in shells that aren't named, such as most elements' outer s, or in no orbital, as between the atoms. Most metals' empty p shells aren't projected on, so their neighbours' counts and shares take in part of that weight.", "The empty d shell of Ba is projected on for the shares, and not for the counts.", "The d shell of Ba is wide enough to take in part of the neighbours' states, so its weight at the Fermi level can be too high.", "These states are calculated without spin–orbit coupling, which would split Ba 5p and Sn 5p."], "values": {"filled_shells": {"Ba 5p": {"electrons_per_atom": 6.0, "centre_eV": -14.3, "lower_mark_eV": -14.5, "upper_mark_eV": -14.2}, "Cu 3d": {"electrons_per_atom": 9.8, "centre_eV": -3.31, "lower_mark_eV": -4.1, "upper_mark_eV": -2.6}, "Sn 5s": {"electrons_per_atom": 1.5, "centre_eV": -8.07, "lower_mark_eV": -9.3, "upper_mark_eV": -3.3}, "Sn 5p": {"electrons_per_atom": 3.9, "centre_eV": -2.81, "lower_mark_eV": -5.5, "upper_mark_eV": -0.7}}, "states_at_the_fermi_level_per_eV_per_atom": 0.36, "mean_states_per_eV_per_atom_in_ranges_from_the_fermi_level": {"−1.5 to 0 eV": 0.42, "−0.3 to 0 eV": 0.26, "0 to 0.3 eV": 0.49, "0 to 1.5 eV": 0.59}, "shares_at_the_fermi_level_percent": {"Ba 5d": 45, "Sn 5p": 21, "Cu 3d": 9, "Sn 5s": 2, "the rest": 23}, "states_at_the_fermi_level_per_eV_per_atom_of_its_element": {"Ba 5d": 0.64, "Cu 3d": 0.066, "Sn 5s": 0.025, "Sn 5p": 0.3}}, "structure": {"cell": {"a": 4.498, "c": 11.341}, "sites": [["Ba", "2c", "1/3", "2/3", 0.25], ["Cu", "4f", "1/3", "2/3", 0.5315], ["Sn", "2a", 0, 0, 0]], "relaxed_in": "r²SCAN", "starting_structure": "a calculated one from the Alexandria database"}, "ground_state": {"method": "r²SCAN", "program": "our DFT code", "energy_above_hull_meV_per_atom": 138, "magnetic_order": "none"}, "notes_on_the_results": {"notes": ["Within 1.5 eV of the Fermi level the density of states, per eV and atom and averaged over about 0.1 eV, is highest (0.89) at +1.25 eV. It stays above half of that from +0.98 to +1.48 eV. Within 1.5 eV of the Fermi level it is lowest (0.22) at −0.35 eV."]}, "run_times": {"this_property": ["Our DFT code, r²SCAN single point with density of states, 2 runs (8 atoms, 243 k-points, 1,734-point k-mesh for the density of states): 65 to 67 s each on 4 vCPUs (Intel Xeon).", "Of these, the runs added for the analysis of the shells (methods run: r²SCAN) used 4.3 vCPU-minutes.", "Of these, the runs added for the analysis of the Fermi level (methods run: r²SCAN) used 4.5 vCPU-minutes.", "A calculation may also rest on runs that weren't added for it."]}}